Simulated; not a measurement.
{"formula": "BiAlSe2", "space_group": "C2/c", "property": "Bader charges", "method": {"name": "r²SCAN+rVV10, with Bader's analysis of the density", "program": "our DFT code", "known_error": "In our tests on over 100 crystals, our DFT code's and VASP's mean charges of an element differed by 0.01 e in the median, and by about 0.3 e at most, in perchlorates, where our DFT code's match a calculation with all the electrons."}, "notes": ["A Bader charge is not an oxidation state: in a salt it's usually smaller, and in an alloy it also counts how the atoms share the space.", "Our own script averages the atoms' charges, and gives any maximum of the density on a bond between two like atoms of a non-metal or metalloid to those atoms.", "Electrons between the atoms, as in an electride, count as an atom's unless the density has a maximum there.", "The values leave out spin–orbit coupling."], "structure": {"cell": {"a": 17.278, "b": 3.649, "c": 6.361, "beta": 97.2}, "sites": [["Bi", "4e", 0, 0.1867, 0.25], ["Al", "4c", 0.25, 0.25, 0], ["Se", "8f", 0.1686, 0.2435, 0.3051]], "relaxed_in": "r²SCAN+rVV10", "starting_structure": "a calculated one from the Alexandria database"}, "values": {"mean_charges_e": {"Bi": 0.42, "Al": 2.25, "Se": -1.34}, "mean_basin_volumes_Å3": {"Bi": 33.8, "Al": 5.3, "Se": 30.2}}, "ground_state": {"method": "r²SCAN+rVV10", "program": "our DFT code", "energy_above_hull_meV_per_atom": 65, "magnetic_order": "none"}, "run_times": {"this_property": ["Our DFT code, r²SCAN+rVV10 single point with Bader charges (8 atoms, 480 k-points): 15 s on 16 vCPUs (AMD EPYC)."]}}